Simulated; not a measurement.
{"formula": "MgAg3", "space_group": "Pm-3m", "property": "phonon spectrum", "method": {"name": "harmonic phonons by finite displacements in r²SCAN", "program": "The DFT code for the forces and phonopy 4.13 for the interpolation, with our own scripts for the force constants and sums", "known_error": "In our tests on crystals that r²SCAN makes metals without moments, the entropy at 298 K was typically 2% from the measured one and at worst 13% too low (13 crystals), the highest optical frequency at Γ, without any longitudinal shift, typically 4% and at worst 14% (14), and the zone's boundary wasn't tested."}, "notes": ["The force constants are from frozen waves at 5 distinct wavevectors, on a superlattice that is at least 11 Å across.", "The electrons are smeared by 0.15 eV, which weakens any anomaly that comes from the Fermi surface.", "The sums over the modes are given whether or not the crystal survives to each temperature, and leave out anharmonicity, thermal expansion and the electrons' part.", "The k-points can move a metal's low modes far: in our tests a denser mesh raised one by half in one metal, and made a large imaginary one real in another.", "An instability that the Fermi surface causes between the calculated wavevectors could be missed, as could a weak one to a uniform strain.", "The Debye temperature is that of a Debye spectrum with the same mean frequency, and can lie far from the usual one, which rests on the sound waves.", "The dispersion's lines are in the reciprocal axes of the conventional cell, and run from Γ up to the wave that doubles the primitive cell. A point with * is interpolated, which is least sure for the lowest branches, and can make a real mode imaginary."], "values": {"has_imaginary_modes": false, "highest_frequency_cm-1": 221, "optical_frequencies_at_gamma_cm-1": [101, 101, 101, 133, 133, 133, 218, 218, 218], "frequencies_at_zone_boundary_cm-1": {"R": [64, 64, 64, 66, 66, 88, 88, 88, 166, 219, 219, 219], "M": [68, 72, 83, 83, 96, 96, 106, 132, 143, 216, 216, 216], "X": [75, 75, 89, 89, 95, 112, 112, 130, 130, 214, 214, 221]}, "dispersion_cm-1": {"(ζ, 0, 0)": {"ζ = 0": [0, 0, 0, 101, 101, 101, 133, 133, 133, 218, 218, 218], "ζ = 1/8*": [24, 24, 36, 100, 101, 101, 132, 133, 133, 217, 217, 218], "ζ = 1/4*": [45, 45, 68, 98, 100, 100, 129, 132, 132, 216, 216, 220], "ζ = 3/8*": [64, 64, 94, 95, 95, 96, 123, 131, 131, 215, 215, 220], "ζ = 1/2": [75, 75, 89, 89, 95, 112, 112, 130, 130, 214, 214, 221]}, "(ζ, ζ, 0)": {"ζ = 0": [0, 0, 0, 101, 101, 101, 133, 133, 133, 218, 218, 218], "ζ = 1/8*": [22, 33, 55, 98, 101, 102, 128, 132, 136, 217, 218, 218], "ζ = 1/4*": [42, 61, 90, 92, 100, 106, 113, 127, 141, 216, 217, 218], "ζ = 3/8*": [59, 76, 82, 89, 95, 98, 117, 126, 142, 216, 216, 217], "ζ = 1/2": [68, 72, 83, 83, 96, 96, 106, 132, 143, 216, 216, 216]}, "(ζ, ζ, ζ)": {"ζ = 0": [0, 0, 0, 101, 101, 101, 133, 133, 133, 218, 218, 218], "ζ = 1/8*": [31, 31, 67, 97, 101, 101, 127, 127, 140, 217, 218, 218], "ζ = 1/4": [54, 54, 86, 98, 98, 108, 109, 109, 150, 216, 218, 218], "ζ = 3/8*": [64, 64, 72, 79, 79, 94, 94, 105, 159, 218, 218, 218], "ζ = 1/2": [64, 64, 64, 66, 66, 88, 88, 88, 166, 219, 219, 219]}}, "density_of_states": {"bin_width_cm-1": 20, "percent_of_modes": [0, 1, 5, 16, 23, 15, 9, 6, 0, 0, 25, 0]}, "mean_frequency_cm-1": 126, "mean_frequency_by_element_cm-1": {"Mg": 206, "Ag": 100}, "debye_temperature_of_the_mean_frequency_K": 242, "widest_gap_cm-1": 48, "branch_groups": [{"branches": 9, "range_cm-1": [0, 166], "kinetic_energy_percent": {"Ag": 97}}, {"branches": 3, "range_cm-1": [214, 221], "kinetic_energy_percent": {"Mg": 91}}], "zero_point_energy_meV_per_atom": 23.5, "vibrational_free_energy_meV_per_atom": {"50 K": 23, "100 K": 17, "200 K": -8, "298 K": -45, "600 K": -201, "1000 K": -467}, "vibrational_entropy_J_per_K_mol_atoms": {"50 K": 5.8, "100 K": 16.2, "200 K": 30.9, "298 K": 40.4, "600 K": 57.5, "1000 K": 70.1}, "isochoric_heat_capacity_J_per_K_mol_atoms": {"50 K": 10.9, "100 K": 18.8, "200 K": 23.0, "298 K": 24.0, "600 K": 24.7, "1000 K": 24.9}, "isochoric_specific_heat_at_298_K_J_per_g_K": 0.276, "mean_on_site_force_constant_N_per_m": {"Mg": 63, "Ag": 71}, "rms_displacement_along_one_axis_at_298_K_Å": {"Mg": 0.106, "Ag": 0.101}, "rms_displacement_along_one_axis_at_0_K_Å": {"Mg": 0.061, "Ag": 0.042}}, "structure": {"cell": {"a": 4.118}, "sites": [["Mg", "1a", 0, 0, 0], ["Ag", "3c", 0, 0.5, 0.5]], "relaxed_in": "r²SCAN", "starting_structure": "a calculated one from the Materials Project"}, "ground_state": {"method": "r²SCAN", "program": "dft", "energy_above_hull_meV_per_atom": 5, "magnetic_order": "none"}, "notes_on_the_results": {"notes": ["The zone's boundary is listed only where a wave doubles the cell. The softest mode there has 100% of its kinetic energy on Ag. Ag moves furthest.", "The remaining notes are on the crystal's structure and ground state.", "The crystal lies 5 meV per atom above another structure of this formula, one built by analogy with a form of MgAu₃, in space group Cmcm."]}, "run_times": {"this_property": ["r²SCAN single point (4 atoms, 2,000 k-points): 8 s on 4 vCPUs (AMD EPYC).", "r²SCAN single point, 8 runs: from 19 s (4 atoms, 2,000 k-points) to 2.5 min (16 atoms, 500 k-points) on 16 vCPUs (AMD EPYC), summing to 7.2 min.", "phonopy, phonon spectrum and thermal properties from given force constants (4 atoms): 1 s on 4 vCPUs (AMD EPYC).", "phonopy, phonon density of states from given force constants (4 atoms): 2 s on 4 vCPUs (AMD EPYC).", "phonopy, phonon dispersion from given force constants (4 atoms): 2 s on 4 vCPUs (AMD EPYC).", "Together these used 1.9 vCPU-hours."]}}